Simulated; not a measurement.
{"formula": "CaLaGa3OS6", "space_group": "P2_1", "property": "electronic permittivity and Born charges", "method": {"name": "HSE06 perturbation theory, with the ions held, on the structure from r²SCAN", "program": "dft", "known_error": "In our tests of HSE06 on 19 crystals without moments, the electronic permittivity was typically 2% from the measured one, and at worst 35% too low."}, "notes": ["The indices and the reflectance, at normal incidence, hold well below the gap and above the vibrations, and the polarisability is by Clausius and Mossotti's relation. A single permittivity is a mean over directions, and the single index and the reflectance follow from the mean electronic permittivity. The principal indices are listed lowest first, and the birefringence is their spread.", "Tensors have x along a and y in the plane of a and b, and a Born tensor is that of the atom at its site's listed position, with a row for each direction of the field. An element's sites are numbered in the structure's order.", "The structure's stability wasn't tested in HSE06.", "The remaining notes are on the crystal's structure and ground state.", "The gap in r²SCAN is typically 20 to 30% too narrow, by our tests."], "caution": "Some of these results are doubtful; see the notes after them.", "values": {"electronic_permittivity": 4.86, "refractive_index": 2.2, "principal_refractive_indices": [2.178, 2.18, 2.252], "birefringence": 0.074, "reflectance_below_the_gap": 0.141, "electronic_polarisability_Å3_per_formula_unit": 35.4, "electronic_permittivity_tensor": [[5.07, 0, -0.01], [0, 4.75, 0], [-0.01, 0, 4.74]], "born_charges_e": [{"site": "Ca", "mean": 2.6, "tensor": [[2.33, 0.13, -0.07], [0.02, 2.65, -0.04], [0.03, -0.11, 2.8]]}, {"site": "La", "mean": 3.97, "tensor": [[3.81, -0.18, 0.24], [-0.09, 4.17, -0.14], [0.12, -0.04, 3.95]]}, {"site": "Ga1", "mean": 2.63, "tensor": [[3.05, 0.01, 0.12], [0.06, 2.56, -0.13], [-0.03, -0.14, 2.28]]}, {"site": "Ga2", "mean": 2.67, "tensor": [[2.99, -0.11, 0.02], [-0.06, 2.37, -0.21], [-0.18, -0.22, 2.64]]}, {"site": "Ga3", "mean": 2.74, "tensor": [[2.63, 0.06, -0.15], [-0.02, 2.8, -0.04], [0.12, 0.03, 2.79]]}, {"site": "O", "mean": -2.66, "tensor": [[-2.56, 0.32, -0.37], [0.32, -2.72, -0.7], [-0.24, -0.72, -2.69]]}, {"site": "S1", "mean": -2.02, "tensor": [[-2.5, -0.06, 0.35], [-0.06, -1.56, 0.08], [0.32, 0.07, -2.01]]}, {"site": "S2", "mean": -2.05, "tensor": [[-2.53, 0.14, 0.12], [0.18, -2.03, 0.28], [0.04, 0.3, -1.58]]}, {"site": "S3", "mean": -1.9, "tensor": [[-1.68, 0.1, -0.17], [0.1, -1.63, 0.41], [-0.15, 0.36, -2.4]]}, {"site": "S4", "mean": -1.98, "tensor": [[-1.82, -0.29, -0.05], [-0.32, -2.39, 0.16], [-0.04, 0.25, -1.73]]}, {"site": "S5", "mean": -2.04, "tensor": [[-1.93, -0.18, 0.28], [-0.16, -1.92, 0.25], [0.31, 0.16, -2.26]]}, {"site": "S6", "mean": -1.96, "tensor": [[-1.79, 0.17, -0.31], [0.16, -2.29, 0.35], [-0.29, 0.4, -1.8]]}]}, "structure": {"cell": {"a": 6.058, "b": 9.33, "c": 9.325, "beta": 90.11}, "sites": [["Ca", "2a", 0.0118, 0, 0.4059], ["La", "2a", 0.013, 0.3044, 0.1005], ["Ga", "2a", 0.4295, 0.0275, 0.1234], ["Ga", "2a", 0.4307, 0.2808, 0.3765], ["Ga", "2a", 0.5003, 0.1554, 0.7441], ["O", "2a", 0.2842, 0.1606, 0.2422], ["S", "2a", 0.2065, 0.7867, 0.6165], ["S", "2a", 0.2071, 0.5174, 0.8854], ["S", "2a", 0.2493, 0.2193, 0.5791], ["S", "2a", 0.2504, 0.488, 0.3196], ["S", "2a", 0.2541, 0.0852, 0.9141], ["S", "2a", 0.2521, 0.8232, 0.1857]], "relaxed_in": "r²SCAN", "starting_structure": "a calculated one from the Materials Project"}, "ground_state": {"method": "r²SCAN", "program": "dft", "energy_above_hull_meV_per_atom": 0, "magnetic_order": "none"}, "notes_on_the_results": {"notes": ["Those differ slightly, which adds to the error of any difference between the runs, and can by itself fail a check.", "The field's k-mesh was a little too coarse. So HSE06's response is corrected by two thirds of the change that r²SCAN shows from that mesh to a converged one, since HSE06's electronic permittivity changed by about that share in our tests. Uncorrected, the mean electronic permittivity is 4.72."]}, "run_times": {"this_property": ["HSE06 single point (24 atoms, 6 k-points): 34 s on 16 vCPUs (Intel Xeon).", "HSE06 DFPT permittivity and Born charges with their ground state (24 atoms, 6 k-points): 14 min on 16 vCPUs (Intel Xeon).", "r²SCAN DFPT permittivity and Born charges with their ground state (24 atoms, 6 k-points): 1.8 min on 16 vCPUs (Intel Xeon).", "r²SCAN DFPT permittivity and Born charges with their ground state (24 atoms, 16 k-points, further k-points of its own for the field's response): 59 s on 16 vCPUs (Intel Xeon).", "Together these used 4.7 vCPU-hours."]}}